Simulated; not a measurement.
{"title": "Infrared bands before and after a step. First ligand exchange, on α-cristobalite SiO₂(101) with 4.9 single silanols per nm²: Si(nPr)Cl₃ binds at O–H and loses nPr as C₃H₈", "sort": "first ligand exchange", "process": "Steps of this sort occur in an inhibitor's adsorption for area-selective deposition. These molecules and this surface are one of many combinations that were calculated for comparison, and need not be a working process.", "equation": "O–H* + Si(nPr)Cl₃ → O–SiCl₃* + C₃H₈", "notation": "A star marks what is bound to the surface. nPr is propyl.", "surface": "α-cristobalite SiO₂(101) with 4.9 single silanols per nm²", "molecules": ["Si(nPr)Cl₃, trichloro(propyl)silane", "C₃H₈, propane"], "series": [{"series": "on several surfaces: Si(nPr)Cl₃ binds at X–H and loses nPr as C₃H₈", "what_changes": "the surface", "here": "α-cristobalite SiO₂(101) with 4.9 single silanols per nm²"}, {"series": "on α-cristobalite SiO₂(101) with 4.9 single silanols per nm²: SiCl₃L binds at O–H and loses L as HL", "what_changes": "the ligand L", "here": "nPr"}, {"series": "on α-cristobalite SiO₂(101) with 4.9 single silanols per nm²: a precursor of Si binds at O–H and loses nPr as C₃H₈", "what_changes": "the rest of the precursor", "here": "Si(nPr)Cl₃"}, {"series": "on α-cristobalite SiO₂(101) with 4.9 single silanols per nm²: Si(nPr)Cl₃ binds at O–H and loses L as HL", "what_changes": "which ligand L reacts", "here": "nPr"}], "method": {"structures": "The slab was cut from the bulk crystal, with two sheets of tetrahedra. Its lowest layers are held at the bulk's places, and their cut bonds are capped with H. Its top was annealed with the learned potential PET-MAD-S 1.6, and r²SCAN+rVV10 then chose among several forms. The cell has r²SCAN+rVV10's own lattice constants. A learned potential (or in a few steps a rule) proposed the step's product, and r²SCAN+rVV10 in our DFT code relaxed it and the surface before the step. Lower forms may exist. The periodic cell is 12.86 by 12.86 Å at 99°, with about 10 Å of vacuum along z. For this record each method relaxed all but the 40 held atoms again, in that same cell, by our quasi-Newton optimiser on VASP's forces, to 0.015 eV/Å unless a doubt says otherwise.", "dft": "Plane-wave PAW DFT in VASP 6.6.1, with a cutoff of 520 eV, the Γ point alone, Gaussian smearing of 0.01 eV, a dipole correction, and no spin unless a note says so. A value is r²SCAN+rVV10's unless it names another method.", "vibrations": "Each method's force constants are from central differences of its forces, at ±0.03 Å, or ±0.015 Å for an H on C, N, O, F or another H. Only the atoms whose positions are listed move: the added and the reacting groups, some other groups whose bond to H the step stretches, shortens or turns, and some of the atoms that hold them. The others are held in place, and atoms that a translation of the slab relates share their constants.", "bands": "A band gathers nearby modes with one assignment, and gives their summed intensity and their mean wavenumber, weighted by the intensities of r²SCAN+rVV10's modes. Another method's modes, and those with every moving H replaced by D, are matched by overlap, and left out where that is poor. Modes under 300 cm⁻¹ aren't given, nor the slab's own, nor most that are dark because like groups move out of phase. A band's coupling is the kinetic energy that the held neighbours would have as free masses, as a share of its own. It's stated from 4%, where the band is less sure, and the band is left out from 8%, or from 30% for a ligand's own motion. Some that are given still lie among the slab's own phonons, and would mix with them.", "assignments": "Our code makes the assignments, by each bond's share of the potential energy and the bends' kinetic energies. Shares are rough for bends, and for bonds in a ring or a bridge, so a name with a share under half is unsure too. “On” lists a group's bonded neighbours, and a dash says nothing of a bond's order. Symmetric and antisymmetric compare a bridge's bonds to like atoms, and otherwise the like bonds of the atom that is named first. A skeletal bend changes the directions of the named atom's bonds to heavy atoms. Its share is scaled down above 1100 cm⁻¹, where such motion is mostly recoil. A group is called hydrogen-bonded if its H points towards a C, N, O or F within 2.2 Å, and weakly so within 2.6 Å. Those limits are 2.3 and 2.9 Å for a heavier chalcogen or halogen, and 1.8 and 2.05 Å for a hydride. A force constant is the Cartesian one between the bond's two atoms, along the bond, and not a valence one.", "intensities": "An intensity is the usual double-harmonic one, per mole of cells, for only the named directions of the field. The normal one is from the slope of the whole cell's dipole, so it includes the slab's screening, and is that for a field in the vacuum. That slope is found from the forces in fields of ±0.1 V/Å in PBEsol, and otherwise from the displacements. The in-plane one sums both directions, from PBEsol's Born charges by perturbation theory, with no dipole correction. These are rough on so few k-points, and what their sum misses zero by is taken off the slab's own heavy atoms. ", "anharmonicity": "“With anharmonicity” is an estimate for stretches of H, which takes each bond as a Morse oscillator whose exponent is from DFT's forces at ±0.06 Å, with one exponent for all of a carbon's H. It's rough for hydrogen-bonded groups."}, "known_errors": ["Against 27 measured bands of groups on oxides and nitrides, mostly as powders or films, r²SCAN+rVV10's wavenumbers (with anharmonicity for stretches of H, and otherwise harmonic) are a median 1.5% off, or 27 cm⁻¹, with 11 too high. 25 are within 6%, and the worst is 9% off. Of 24 differences of 20 cm⁻¹ or more between like bands, 19 have the right sign, and their median error is 60%. 2 more measured bands couldn't be matched with a calculated one. 1 hadn't finished, and couldn't turn the verdict. That missed our marks, which were a median of 2.5%, nine in ten within 6%, four signs in five, and differences to 50%.", "Intensities weren't checked on surfaces. In 21 measured bands of 8 small gases, r²SCAN+rVV10's are a median 18% off, and lie between 0.7 and 1.6 times the measured ones, which are themselves unsure by 10 to 20%.", "On 10 structures, letting one more shell of atoms move moved the bands above 1200 cm⁻¹ by a median of under 0.1% (at most 0.9%), and moved or split the lower ones by a median 0.7% (at most 7.4%). The former's intensities of over 10 km/mol changed by a median of under 1% (at most 87%).", "On 10 structures, a cutoff of 800 eV with finer grids (or on a metal a finer k-mesh and semicore shells) moved the bands above 1200 cm⁻¹ by a median 0.4% (at most 0.9%), and moved or split the lower ones by a median 0.2% (at most 2.1%). The former's intensities of over 10 km/mol changed by a median 3% (at most 25%).", "Wavenumbers are unscaled, and are for this one structure at rest, with its periodic images moving in phase. Overtones, Fermi resonances, line widths, temperature, other conformers and sites, and coupling to groups that are held are all left out."], "before_the_step": {"moving_atoms": "Si₃H₃O₃", "modes_given": "9 of 27", "bands": [{"assignment": "O–H stretch of weakly hydrogen-bonded OH on Si", "at": "O105 O106", "modes": 2, "harmonic_per_cm": {"r²SCAN+rVV10": 3773, "rev-vdW-DF2": 3622, "PBEsol": 3588}, "with_anharmonicity_per_cm": 3582, "harmonic_with_D_per_cm": 2747, "normal_intensity_km_per_mol": {"r²SCAN+rVV10": 8.9, "rev-vdW-DF2": 6.0, "PBEsol": 3.4}, "bond_Å": {"r²SCAN+rVV10": 0.964, "rev-vdW-DF2": 0.976, "PBEsol": 0.979}, "force_constant_eV_per_Å2": 48.9, "hydrogen_bond": "2.55 Å from H to O"}, {"assignment": "O–H stretch of weakly hydrogen-bonded OH on Si", "at": "O98", "modes": 1, "harmonic_per_cm": {"r²SCAN+rVV10": 3697, "rev-vdW-DF2": 3540, "PBEsol": 3493}, "with_anharmonicity_per_cm": 3500, "harmonic_with_D_per_cm": 2693, "bond_Å": {"r²SCAN+rVV10": 0.968, "rev-vdW-DF2": 0.981, "PBEsol": 0.984}, "force_constant_eV_per_Å2": 47.1, "hydrogen_bond": "2.30 Å from H to O"}, {"assignment": "bend of OH on Si", "at": "O98", "share_percent": 61, "mixed_with": "Si–O stretch of OH on Si (21%); motion of the slab's own bonds (17%)", "modes": 1, "harmonic_per_cm": {"r²SCAN+rVV10": 983, "rev-vdW-DF2": 976, "PBEsol": 991}}, {"assignment": "Si–O stretch of OH on Si", "at": "O98 O105 O106", "share_percent": 51, "mixed_with": "bend of OH on Si (29%); motion of the slab's own bonds (20%)", "modes": 5, "harmonic_per_cm": {"r²SCAN+rVV10": 915, "rev-vdW-DF2": 894, "PBEsol": 905}, "range_per_cm": [891, 957], "harmonic_with_D_per_cm": 873, "bond_Å": {"r²SCAN+rVV10": 1.63, "rev-vdW-DF2": 1.644, "PBEsol": 1.641}, "force_constant_eV_per_Å2": 26.4}], "strongest_left_out_for_their_coupling": ["torsion of OH on Si"], "agreement": "rev-vdW-DF2's wavenumbers lie a mean 2.8% below r²SCAN+rVV10's, and it agrees on the order of 2 of 2 pairs of bands 20 to 200 cm⁻¹ apart. PBEsol's wavenumbers lie a mean 2.7% below r²SCAN+rVV10's, and it agrees on the order of 2 of 2 pairs of bands 20 to 200 cm⁻¹ apart."}, "after_the_step": {"moving_atoms": "Si₄H₂O₃Cl₃", "modes_given": "10 of 36", "bands": [{"assignment": "O–H stretch of weakly hydrogen-bonded OH on Si", "at": "O105 O106", "modes": 2, "harmonic_per_cm": {"r²SCAN+rVV10": 3755, "rev-vdW-DF2": 3616, "PBEsol": 3566}, "range_per_cm": [3751, 3763], "with_anharmonicity_per_cm": 3559, "harmonic_with_D_per_cm": 2736, "bond_Å": {"r²SCAN+rVV10": 0.964, "rev-vdW-DF2": 0.975, "PBEsol": 0.979}, "force_constant_eV_per_Å2": 48.6, "hydrogen_bond": "2.46 Å from H to Cl or O"}, {"assignment": "antisymmetric Si–O stretch of O on two Si", "at": "O98", "modes": 1, "harmonic_per_cm": {"r²SCAN+rVV10": 1126, "rev-vdW-DF2": 1081, "PBEsol": 1113}, "harmonic_with_D_per_cm": 1125, "bond_Å": {"r²SCAN+rVV10": 1.614, "rev-vdW-DF2": 1.628, "PBEsol": 1.622}, "force_constant_eV_per_Å2": 27.1}, {"assignment": "Si–O stretch of OH on Si", "at": "O105 O106", "share_percent": 76, "mixed_with": "motion of the slab's own bonds (18%)", "modes": 2, "harmonic_per_cm": {"r²SCAN+rVV10": 971, "rev-vdW-DF2": 945, "PBEsol": 955}, "range_per_cm": [953, 979], "by_field_per_cm": {"normal": 963, "in_plane": 974}, "harmonic_with_D_per_cm": 945, "bond_Å": {"r²SCAN+rVV10": 1.621, "rev-vdW-DF2": 1.634, "PBEsol": 1.63}, "force_constant_eV_per_Å2": 27.8}, {"assignment": "bend of OH on Si", "at": "O105 O106", "share_percent": 69, "mixed_with": "Si–O stretch of OH on Si (16%)", "modes": 2, "harmonic_per_cm": {"r²SCAN+rVV10": 868, "rev-vdW-DF2": 857, "PBEsol": 866}, "range_per_cm": [860, 872], "by_field_per_cm": {"normal": 872, "in_plane": 866}}, {"assignment": "antisymmetric Si–Cl stretch of Cl on Si", "at": "Cl124 Cl125 Cl126", "modes": 2, "harmonic_per_cm": {"r²SCAN+rVV10": 610, "rev-vdW-DF2": 589, "PBEsol": 600}, "range_per_cm": [605, 616], "harmonic_with_D_per_cm": 617, "normal_intensity_km_per_mol": {"r²SCAN+rVV10": 1.2, "rev-vdW-DF2": 0.8, "PBEsol": 2.0}, "bond_Å": {"r²SCAN+rVV10": 2.024, "rev-vdW-DF2": 2.039, "PBEsol": 2.031}, "force_constant_eV_per_Å2": 15.8}, {"assignment": "symmetric Si–Cl stretch of Cl on Si", "at": "Cl124 Cl125 Cl126", "share_percent": 78, "coupling_percent": 21, "modes": 1, "harmonic_per_cm": {"r²SCAN+rVV10": 456, "rev-vdW-DF2": 437, "PBEsol": 442}, "harmonic_with_D_per_cm": 456, "in_plane_intensity_km_per_mol": {"PBEsol": 0.4}, "bond_Å": {"r²SCAN+rVV10": 2.025, "rev-vdW-DF2": 2.039, "PBEsol": 2.031}, "force_constant_eV_per_Å2": 15.8}], "strongest_left_out_for_their_coupling": ["symmetric Si–O stretch of O on two Si", "skeletal bend at Si on three Cl and O", "torsion of OH on Si"], "agreement": "rev-vdW-DF2's wavenumbers lie a mean 3.2% below r²SCAN+rVV10's, and it agrees on the order of 3 of 3 pairs of bands 20 to 200 cm⁻¹ apart. PBEsol's wavenumbers lie a mean 2.1% below r²SCAN+rVV10's, and it agrees on the order of 3 of 3 pairs of bands 20 to 200 cm⁻¹ apart."}, "difference_spectrum": {"about": "r²SCAN+rVV10's harmonic spectrum of the moving groups alone, after the step less before, for a field along the normal, with Gaussian lines 20 cm⁻¹ wide at half height. These are its largest peaks above 1050 cm⁻¹ that come from the bands given, each as the km/mol of one line of the same height. A band that only shifts makes a loss beside a gain, though one of the two can be too low or too weak to be listed. Gases aren't included. Nor are any groups that were held, whose intensities can change by as much or more, as an adsorbate screens or turns them.", "peaks": [{"per_cm": 3777, "loss": 6.4, "mostly": "O–H stretch of weakly hydrogen-bonded OH on Si"}, {"per_cm": 3751, "mostly": "O–H stretch of weakly hydrogen-bonded OH on Si"}, {"per_cm": 3697, "mostly": "O–H stretch of weakly hydrogen-bonded OH on Si"}, {"per_cm": 1126, "mostly": "antisymmetric Si–O stretch of O on two Si"}], "held_groups": "By PBEsol's forces in fields of ±0.1 V/Å, and with each bond as a local mode, the held bonds' stretches' summed normal intensity goes from 35 to 38 km/mol for 5 O–H."}, "run_times": ["r²SCAN+rVV10 relaxation in VASP, after a rough warm-up in PBEsol, 2 runs (112 to 115 atoms): 509 to 600 s each on 32 vCPUs (AMD EPYC, Intel Xeon).", "r²SCAN+rVV10 force constants and dipole derivatives by finite differences in VASP, after a rough warm-up in PBEsol, 10 runs (112 to 115 atoms): 931 to 5,375 s each on 32 vCPUs (AMD EPYC, Intel Xeon).", "rev-vdW-DF2 relaxation in VASP, after a rough warm-up in PBEsol, 2 runs (112 to 115 atoms): 993 to 1,349 s each on 16 vCPUs (AMD EPYC).", "rev-vdW-DF2 force constants and dipole derivatives by finite differences in VASP, after a rough warm-up in PBEsol, 9 runs (112 to 115 atoms): 887 to 5,533 s each on 16 vCPUs (AMD EPYC).", "PBEsol relaxation in VASP, after a rough warm-up in PBEsol, 2 runs (112 to 115 atoms): 649 to 1,082 s each on 16 vCPUs (AMD EPYC).", "PBEsol force constants and dipole derivatives by finite differences in VASP, after a rough warm-up in PBEsol, 9 runs (112 to 115 atoms): 505 to 1,863 s each on 16 vCPUs (AMD EPYC).", "PBEsol Born charges by perturbation theory in VASP, after a rough warm-up in PBEsol, 2 runs (112 to 115 atoms): 1,961 to 2,656 s each on 16 vCPUs (AMD EPYC, Intel Xeon).", "PBEsol forces in two fields along the normal in VASP, after a rough warm-up in PBEsol, 2 runs (112 to 115 atoms): 276 to 529 s each on 16 vCPUs (AMD EPYC)."]}